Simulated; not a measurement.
{"formula": "CdGeAsP", "space_group": "I2_12_12_1", "property": "quasiparticle band gap", "method": {"name": "G₀W₀ from r²SCAN, without phonons or spin–orbit coupling, but for the values that name the coupling", "program": "dft", "known_error": "In our tests on 44 semiconductors without heavy atoms, none an oxide, G₀W₀ from r²SCAN missed the measured band gap by 0.15 eV on average, and was more often too wide."}, "notes": ["For the gap with spin–orbit coupling, each band edge is moved as the coupling moves it in r²SCAN.", "The DFT code gives the quasiparticle levels, and our own scripts extrapolate them in plane waves and k-points and interpolate them onto a denser mesh of k-points."], "structure": {"cell": {"a": 5.821, "b": 5.907, "c": 11.077}, "sites": [["Cd", "4c", 0, 0.25, 0.1162], ["Ge", "4c", 0, 0.25, 0.622], ["As", "4a", 0.2748, 0, 0.25], ["P", "4b", 0.25, 0.5369, 0]], "relaxed_in": "r²SCAN", "starting_structure": "a calculated one from the Materials Project"}, "values": {"band_gap_eV": 1.03, "gap_type": "direct", "valence_top_at": "Γ", "conduction_bottom_at": "Γ", "least_direct_gap_eV": 1.03, "numerical_error_eV": 0.07, "quasiparticle_weight_at_valence_top": 0.75, "quasiparticle_weight_at_conduction_bottom": 0.77, "gap_between_the_same_states_in_r²SCAN_eV": 0.67, "gap_between_the_same_states_with_bare_exchange_eV": 5.7, "band_gap_with_spin_orbit_eV": 1.0, "least_direct_gap_with_spin_orbit_eV": 1.0}, "ground_state": {"method": "r²SCAN", "program": "dft", "energy_above_hull_meV_per_atom": 6, "band_gap_eV": 0.67, "magnetic_order": "none"}, "notes_on_the_results": {"notes": ["On 64 k-points, with the screening and the empty bands cut off at 100 eV, G₀W₀'s gap is an unconverged 1.07 eV. Extrapolating the mesh, from 32 and 64 points, changes that by +0.05 eV. Extrapolating the basis, by runs with harder PAW files and cutoffs of up to 260 eV on a coarser mesh, and by a remainder that is fitted to higher cutoffs in small cells, changes it by −0.09 eV. The numerical error is about ±0.07 eV, mostly from the basis."]}, "run_times": {"this_property": ["G₀W₀@r²SCAN quasiparticle energies with their ground state, 4 runs (8 atoms): from 12 s (4 k-points, 486 bands, 100 eV screening cutoff) to 57 s (32 k-points, 486 bands, 100 eV screening cutoff) on 4 vCPUs (AMD EPYC), summing to 2.2 min.", "G₀W₀@r²SCAN quasiparticle energies with their ground state, 2 runs (8 atoms): 30 s (4×4×4 k-mesh, 486 bands, 100 eV screening cutoff) and 35 s (4 k-points, 1,867 bands, 260 eV screening cutoff) on 16 vCPUs (AMD EPYC).", "r²SCAN single point with band energies, 2 runs (8 atoms, 128 k-points): 15 s (bands at 16 k-points) and 15 s (bands at 1 k-point) on 4 vCPUs (AMD EPYC).", "r²SCAN+SOC single point with band energies (8 atoms, 75 k-points, with a search for the band edges over many further k-points): 20 s on 16 vCPUs (AMD EPYC).", "Together these used 34 vCPU-minutes."]}}